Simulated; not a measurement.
{"material": "amorphous In₇₁Ga₁₆Mg₁₃ oxide", "nominal_atomic_percent": {"Ga": 6.57, "In": 29.16, "Mg": 5.34, "O": 58.93}, "how_its_cells_were_made": "The learned potential PET-MAD-S 1.6 cooled 6 melts of about 101 atoms (starting temperature 3000 to 4000 K) at 69 to 230 K/ps, with its pressure corrected to DFT's, to 45% of their starting temperature, and then to 300 K in a few ps. VASP, in r²SCAN+rVV10 without spin, then relaxed each glass's atoms and volume at 0 K. Springs kept the hot anions from pairing. So fast a quench leaves more disorder than a real glass has, and the composition may really crystallise or unmix.", "cell": "Number 4 of 6. One cell's values scatter about the glass's.", "atoms_in_the_cell": {"Ga": 7, "In": 29, "Mg": 5, "O": 59}, "structure": {"method": "A learned potential's quench, last relaxed in r²SCAN+rVV10 by our DFT code.", "cubic_cell_side_angstrom": 10.803, "positions_angstrom": {"Ga": [[5.83, 6.91, 9.07], [10.61, 6.67, 8.81], [2.66, 9.67, 2.98], [1.24, 3.73, 2.61], [6.12, 3.69, 4.74], [9.6, 5.91, 1.11], [9.3, 7.23, 3.41]], "In": [[2.41, 8.55, 5.97], [1.78, 9.01, 9.22], [6.53, 8.77, 4.61], [3.68, 6.39, 3.35], [1.72, 6.6, 0.95], [6.27, 5.92, 1.93], [2.69, 5.53, 8.19], [0.81, 6.0, 5.43], [6.41, 1.05, 10.21], [0.17, 3.5, 10.5], [7.95, 10.21, 1.92], [8.13, 8.39, 9.95], [4.89, 8.73, 0.97], [3.1, 3.38, 5.03], [7.61, 4.48, 9.95], [8.24, 6.2, 6.73], [7.99, 2.58, 7.48], [4.77, 2.62, 7.83], [10.06, 9.31, 6.5], [0.03, 3.62, 7.47], [0.33, 1.09, 3.85], [1.55, 0.78, 7.25], [10.09, 0.51, 9.72], [4.65, 9.39, 8.27], [7.93, 0.99, 4.76], [8.79, 2.53, 1.95], [4.07, 3.84, 0.31], [2.51, 0.97, 0.89], [4.7, 0.54, 5.26]], "Mg": [[7.0, 10.48, 7.41], [5.07, 6.1, 6.17], [9.07, 3.95, 4.66], [0.23, 9.22, 1.1], [5.37, 1.26, 2.34]], "O": [[6.6, 8.62, 8.53], [5.37, 5.09, 3.71], [10.51, 7.46, 2.02], [9.21, 0.65, 3.14], [4.77, 4.1, 6.18], [3.31, 1.73, 6.49], [7.16, 1.38, 1.34], [8.25, 6.06, 2.38], [1.79, 4.41, 6.51], [6.09, 4.34, 0.63], [7.53, 4.26, 6.0], [3.22, 9.93, 4.65], [7.6, 2.91, 3.77], [4.84, 2.31, 4.07], [3.95, 10.49, 1.92], [4.5, 1.8, 0.54], [3.57, 5.67, 1.24], [7.0, 5.71, 8.39], [1.52, 7.3, 7.81], [9.64, 2.51, 6.05], [6.7, 7.04, 5.67], [4.39, 6.81, 7.95], [6.5, 2.89, 9.01], [0.47, 5.01, 1.36], [8.27, 8.72, 3.4], [9.25, 3.52, 8.88], [5.43, 9.67, 6.27], [2.02, 3.02, 0.94], [0.8, 2.08, 8.69], [0.5, 8.07, 5.25], [10.21, 5.61, 7.18], [8.23, 10.04, 5.92], [0.53, 0.07, 5.62], [3.7, 3.95, 9.06], [0.69, 7.74, 10.4], [6.23, 7.15, 0.06], [5.21, 0.57, 8.57], [5.39, 7.74, 2.8], [0.92, 5.13, 9.37], [3.34, 6.81, 5.38], [9.3, 7.9, 7.99], [1.14, 10.52, 2.42], [6.31, 10.73, 3.69], [9.13, 6.48, 10.19], [0.17, 10.14, 8.2], [2.05, 2.26, 3.6], [10.38, 3.16, 3.29], [8.16, 0.63, 8.78], [3.74, 8.68, 10.04], [6.54, 1.51, 6.31], [2.61, 7.96, 2.31], [1.32, 10.53, 10.58], [6.58, 9.81, 0.35], [2.02, 5.0, 3.79], [2.77, 9.86, 7.54], [8.99, 4.14, 0.66], [9.31, 9.7, 0.29], [10.25, 1.75, 0.55], [9.63, 5.92, 4.67]]}}, "density": {"method": "The volume that VASP's r²SCAN+rVV10 gave after the learned potential's quench.", "known_error": "It was 4% from the measured density (root mean square) in 45 oxide glasses and dense films.", "g_per_cm3": 6.43}, "thermal_conductivity": {"method": "Calculated by the harmonic theory of Allen and Feldman, in r²SCAN+rVV10 without spin, by our plane-wave PAW DFT code. That relaxed the cell's atoms again at its volume, to 0.003 eV/Å, and found its force constants by perturbation theory, at 500 eV and Γ. They were interpolated to 4×4×4 wavevectors, with the long-ranged forces of the Born charges. A mode's diffusivity sums its couplings to the others by the heat flux, and we gave that sum's delta function a Gaussian's standard deviation of 1.1 meV, which is four spacings of the lower half of the modes. The modes have Bose–Einstein statistics, and the structure is frozen at every temperature. Anharmonicity, the long free paths of sound waves, any electrons' heat and a film's interfaces are left out.", "known_error": "It usually reads low, and it failed its check on films. For about 55 bulk oxide glasses at room temperature, it gave a median 0.8 of the measured value, and 0.65 to 1.1 for eight in ten. About a quarter of those were measured as diffusivities, which we multiplied by our own heat capacities. For 19 oxide and nitride films the median was 0.8 too, but that range was 0.5 to 1.6, and it predicted the changes between one laboratory's films no better than assuming none. In–Zn and In–Ga–Zn oxides read 0.45 to 0.75, and no oxide of Hf or Zr could be checked. Other temperatures are nearly unchecked, and the cold values can be much lower still, as Si₃N₄'s was at 100 K.", "at_300_k_w_per_m_k": 0.817, "along_x_y_and_z_at_300_k_w_per_m_k": [0.826, 0.803, 0.821], "by_temperature_w_per_m_k": {"100 K": 0.445, "150 K": 0.593, "200 K": 0.697, "250 K": 0.768, "300 K": 0.817, "400 K": 0.876, "500 K": 0.907, "600 K": 0.925}}, "dielectric_response": {"method": "Perturbation theory in r²SCAN+rVV10 by our DFT code, on a shifted 2×2×2 mesh, with the ions' part from the harmonic modes at Γ. One soft mode can dominate that part in a cell.", "known_error": "These weren't themselves checked against measurements. In 356 oxide cells both constants were a median 2% above those of a method in VASP, whose static constant erred by about 25% against measured oxides. That one was 1.6 to 1.8 times too high for five of nine films with much La or Zr, and only 0.4 to 0.6 of the four highest measured constants, those of Nb₂O₅, SrTa₂O₆, LaLuO₃ and a bismuth borate.", "electronic_dielectric_constant": 4.27, "static_dielectric_constant": 16.4, "mean_born_charges_e": {"Ga": 2.97, "In": 3.26, "Mg": 2.09, "O": -2.13}}, "notes_on_the_results": {"remarks": ["4 of the 6 melts showed Bragg peaks at first, and ended amorphous only when cooled again, faster."]}, "run_times": ["r²SCAN+rVV10 relaxation, perturbation theory with a field and Allen–Feldman sums in our DFT code (100 atoms): 700 s on 16 vCPUs (AMD EPYC)."]}